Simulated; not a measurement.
{"formula": "CaZr(AsO4)2", "space_group": "I-4m2", "property": "surface energy and band edges", "of": {"face": "(3 3 2)", "termination": "O, with O at 0.12 Å and 2 O at 0.21 Å beneath it as cut"}, "method": {"name": "r²SCAN on a slab, with HSE06 for the band edges that are marked so", "program": "dft", "known_error": "In our tests on ten faces, ionisation energies were on average 0.4 eV off in HSE06 and 0.8 in r²SCAN, and up to 1.1 and 1.7 too low (MgO), and seven faces' affinities 0.3 and 0.4 eV off on average, and up to 0.9 and 1.2; the surface energy is untested."}, "notes": ["The band edges are the crystal's own, and leave out the face's states in the gap.", "The cut breaks 5.8 Ca–O (2.28 to 2.43 Å), 5.8 Zr–O (2.20 to 2.28 Å) and 3.9 As–O (1.69 Å) bonds per nm², for the two new faces together.", "The slab is bare and stoichiometric. A learned potential (PET-OMat) chose its cut and starting positions, from which r²SCAN relaxed it, with its middle held. A reconstruction may have been missed.", "The remaining notes are on the crystal's structure and ground state.", "The gap in r²SCAN is typically 20 to 30% too narrow, by our tests."], "caution": "Some of these results are doubtful; see the notes after them.", "structure": {"cell": {"a": 6.945, "c": 6.153}, "sites": [["Ca", "2a", 0, 0, 0], ["Zr", "2c", 0, 0.5, 0.25], ["As", "2b", 0, 0, 0.5], ["As", "2d", 0, 0.5, 0.75], ["O", "8i", 0.1916, 0, 0.6693], ["O", "8i", 0.3234, 0, 0.0622]], "relaxed_in": "r²SCAN", "starting_structure": "a calculated one, made by putting other elements into a structure from the Materials Project or the Crystallography Open Database and relaxing it with the learned potential PET-OMat", "slab": {"atoms": 144, "thickness_A": 17.3, "surface_cell": {"a": 9.82, "b": 10.46, "gamma": 90.0}}}, "values": {"surface_energy_J_per_m2": 1.55, "ionisation_energy_eV": 7.46, "electron_affinity_eV": 2.98, "ionisation_energy_hse06_eV": 8.33, "electron_affinity_hse06_eV": 2.58, "gap_at_face_eV": 3.2, "filled_surface_states_above_valence_top_eV": 0.38, "empty_surface_states_below_conduction_bottom_eV": 0.91, "tensile_surface_stress_averaged_over_directions_N_per_m": -1.1, "outer_atoms_move_out_from_slab_middle_A": {"O": 0.24}}, "ground_state": {"method": "r²SCAN", "program": "dft", "energy_above_hull_meV_per_atom": 9, "magnetic_order": "none"}, "notes_on_the_results": {"notes": ["The face's states suggest that broken As–O bonds are left dangling, and a face that rebonds can have a far lower energy and other band edges."]}, "run_times": {"this_property": ["The learned potential PET-OMat, first guess at the structure, which DFT may not use (12 atoms): 6 s on 4 vCPUs (AMD EPYC).", "The learned potential PET-OMat, screening and relaxations of candidate slabs, 4 runs (at most 128 atoms): from 3.9 min (1 face) to 13 min (13 faces) on 16 vCPUs (AMD EPYC), summing to 28 min.", "r²SCAN relaxation in a fixed cell (36 atoms, 9 k-points, cell with vacuum, 5 steps): 54 s on 4 vCPUs (Intel Xeon Platinum 8488C).", "r²SCAN single point, 2 runs: 10 s (12 atoms, 84 k-points) and 3.1 min (36 atoms, 12 k-points, cell with vacuum) on 4 vCPUs (AMD EPYC).", "r²SCAN relaxation in a fixed cell, 5 runs (cell with vacuum): from 22 s (60 atoms, 9 k-points, 5 steps) to 71 s (144 atoms, 4 k-points, 6 steps) on 16 vCPUs (AMD EPYC), summing to 3.8 min.", "r²SCAN single point, 9 runs: from 21 s (60 atoms, 12 k-points, cell with vacuum) to 5.3 min (96 atoms, 45 k-points, cell with vacuum) on 16 vCPUs (AMD EPYC), summing to 11 min.", "r²SCAN single point, 5 runs: from 14 s (12 atoms, 88 k-points) to 37 s (48 atoms, 6 k-points, cell with vacuum) on 4 vCPUs (AMD EPYC), summing to 1.9 min.", "r²SCAN single point with band energies, 3 runs (cell with vacuum): from 55 s (60 atoms, 12 k-points, bands at 16 k-points) to 2.9 min (144 atoms, 6 k-points, bands at 12 k-points) on 16 vCPUs (AMD EPYC), summing to 4.8 min.", "r²SCAN single point with band energies, 2 runs (12 atoms, bands at 1 k-point): 6 s (32 k-points) and 6 s (45 k-points) on 4 vCPUs (AMD EPYC).", "HSE06 single point with band energies (12 atoms, 32 k-points, bands at 3 k-points): 20 s on 16 vCPUs (AMD EPYC).", "HSE06 single point, 3 runs (cell with vacuum): from 20 s (36 atoms, 4 k-points) to 3.3 min (96 atoms, 4 k-points) on 16 vCPUs (AMD EPYC), summing to 4.9 min.", "Together these used 14 vCPU-hours.", "These runs were for 4 cuts of its faces together."]}}